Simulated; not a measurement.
{"formula": "Ta2O5", "space_group": "C2/c", "property": "a dopant's or impurity's charge states, levels and formation energy", "of": {"defect": "interstitial Na"}, "series": ["Guests between the atoms in Ta2O5 (C2/c)", "Na between the atoms in different crystals"], "results": {"r²SCAN": {"method": {"name": "r²SCAN supercell at one k-point, searched from several starting structures in PBEsol, corrected for its size, and set against HSE06's band edges, with the energies of the states that are stable or nearly so from a larger supercell of 168 atoms", "program": "VASP 6.6.1 for the supercells and the alignment of the band edges, and our DFT code for the host's permittivities, gap in HSE06 and competing phases, with our own scripts for the search, the relaxations and the size correction", "known_error": "As it's run here, against 10 measured levels of interstitials (all in Si or Ge), this method was 0.08 eV off on average, or 7% of the gap (18% at worst), where guessing mid-gap is 27% off. Any that it didn't find in the gap (2) count as at its edge. That passed our mark. The tests of the method as it's run here weren't blind: the calculation, and our rules for which values count, were refined after results on those cases had been seen, though nothing was fitted to them. Formation energies were checked only for 8 interstitial 3d metals in Si, and were 0.43 eV (16%) from measured ones on average, and mostly too low.", "formation_energies": "They are VASP's, all raised by 0.01 eV, which is our DFT code's difference from it on single points at a charge of +1, each with its own elements. That is because VASP's PAW files here are lighter."}, "values": {"host_band_gap_in_HSE06_eV": 4.74, "stable_charges": [1, 0], "further_charges_may_be_stable": true, "transition_levels": [{"charges": "+1/0", "rests_on": "the carrier's orbital in the distorted cell without it, which avoids self-interaction", "above_valence_band_eV": 4.53, "below_conduction_band_eV": 0.21}], "formation_energy_with_fermi_level_at_valence_band_top_eV": {"+1": -2.56, "0": 1.97}, "formation_energy_with_fermi_level_in_mid_gap_eV": -0.19, "growth_for_these_energies": {"favours_the_defect": "most", "chemical_potentials_from_elements_at_0_K_eV": {"Na": -1.78}, "in_equilibrium_with": ["solid NaTa₄O₈ from the Materials Project", "solid Na₂Ta₄O₁₁ from the Materials Project"]}, "unpaired_electrons": {"+1": 0, "0": 1}}, "bader_charges": {"method": "Bader's partition of r²SCAN's density in our DFT code, on VASP's structures and spins, in units of e. They are usually much smaller than formal charges.", "by_the_cell's_charge": {"+1": {"guest": 0.85, "nearest_neighbours": [{"element": "O", "count": 5, "mean_charge": -1.21, "in_the_perfect_crystal": -1.17}]}}}, "second_code": {"method": "Our DFT code repeated the stable states in r²SCAN as single points on VASP's structures and spins, with its own PAW files and its own energies of the elements. It then searched each for a lower electronic state, with the spin free and the atoms held. The structures, the band edges, any change in a larger supercell and any hydrogen-like estimate are taken from the first calculation, so those aren't checked. For a localised carrier only the closed shell at its structure was repeated, since its energy is taken from that.", "levels_above_valence_band": {"(+1/0)": {"VASP_eV": 4.53, "dft_eV": 4.52, "difference_as_percent_of_the_gap": -0.2}}, "formation_energy_from_the_elements_in_mid_gap": {"VASP_eV": -1.98, "dft_eV": -1.97, "difference_as_percent": 0.7}, "search_by_charge": {"+1": "It found no state more than 0.05 eV lower."}}}, "HSE06": {"method": {"name": "HSE06 supercell at one k-point, with the atoms relaxed from where r²SCAN left them after a search in PBEsol, and corrected for its size, with r²SCAN's changes of energy in a larger supercell of 168 atoms", "program": "Our DFT code, after the semilocal runs in VASP 6.6.1, with our own scripts for the search, the relaxations and the size correction", "known_error": "As it's run here, against 9 measured levels of interstitials (all in Si or Ge), this method was 0.13 eV off on average, or 12% of the gap (28% at worst), where guessing mid-gap is 26% off. Any that it didn't find in the gap (2) count as at its edge. That missed our pass mark, since it lacked over a fifth of the levels. It gave no value for 1 more. The tests of the method as it's run here weren't blind: the calculation, and our rules for which values count, were refined after results on those cases had been seen, though nothing was fitted to them."}, "values": {"host_band_gap_eV": 4.75, "stable_charges": [1, 0], "further_charges_may_be_stable": true, "transition_levels": [{"charges": "+1/0", "above_valence_band_eV": 4.64, "below_conduction_band_eV": 0.11, "doubt": "One of its states may have a widely spread carrier, so it is less sure"}]}}, "DD-RSH-CAM": {"method": {"name": "DD-RSH-CAM supercell at one k-point, with the atoms relaxed from where r²SCAN left them after a search in PBEsol, and corrected for its size, with r²SCAN's changes of energy in a larger supercell of 168 atoms", "program": "Our DFT code, after the semilocal runs in VASP 6.6.1, with our own scripts for the search, the relaxations and the size correction", "known_error": "As it's run here, against 9 measured levels of interstitials (all in Si or Ge), this method was 0.23 eV off on average, or 20% of the gap (54% at worst), and mostly too high, where guessing mid-gap is 26% off. Any that it didn't find in the gap (2) count as at its edge. That missed our pass mark, since it lacked over a fifth of the levels. It gave no value for 1 more. The tests of the method as it's run here weren't blind: the calculation, and our rules for which values count, were refined after results on those cases had been seen, though nothing was fitted to them."}, "values": {"stable_charges": null, "transition_levels": null}}}, "agreement": "The functionals r²SCAN and HSE06 agree that this defect can turn positive (a donor level), and that it is stable at a charge of +1 and 0. A level counts here however deep it is, and needn't dope the crystal. Further charges may be stable in each. The defect has no settled list of charges in DD-RSH-CAM. The one level that can be compared is (+1/0): r²SCAN and HSE06 put it 96% and 98% of the way up their gaps, and differ by 2% of the gap. Levels that aren't settled in DD-RSH-CAM are left out of this comparison, and may differ more. These results aren't independent: the hybrids start from r²SCAN's structures and spins, or from each other's, and try no other charge, and r²SCAN takes HSE06's band edges.", "formation_energy_from_the_elements_in_mid_gap": {"about": "The guest comes from its element at 0 K, and any atom that it replaces returns to its own, so no compound limits their chemical potentials. The Fermi level is in the middle of HSE06's gap, and each method has its own lowest charge there. The elements have r²SCAN's structures and magnetic orders in each method, but for weak moments and moves worth under 0.05 eV, and any change that r²SCAN found in a larger supercell is added in each. Unless it's noted otherwise, the r²SCAN and rev-vdW-DF2 values are VASP's, shifted by our DFT code's difference from it on single points in r²SCAN. The HSE06 value comes from the same code and supercells as its levels, with no dispersion forces. The rev-vdW-DF2 value comes from single points in VASP on r²SCAN's structures and spins, at each charge within 0.5 eV of the lowest in r²SCAN. HSE06's and rev-vdW-DF2's formation energies haven't been checked against measurements.", "r²SCAN": {"program": "VASP, shifted towards our DFT code", "charge": 1, "energy_eV": -1.97}, "HSE06": {"program": "our DFT code", "charge": 1, "energy_eV": -1.82, "by_charge_with_fermi_level_at_valence_band_top_eV": {"+1": -4.2, "0": 0.45}}, "rev-vdW-DF2": {"program": "VASP, shifted towards our DFT code", "charge": 1, "energy_eV": -1.7}, "agreement": {"on_the_sign": "they agree", "spread_eV": 0.27, "spread_as_percent_of_the_mean_size": 15}}, "explaining_quantities": {"about": "These are for the first supercell, and the charges that came out stable, except those whose energy is only an estimate. Each functional relaxes from the last one's structure, and stops once it's predicted to gain under 8 meV more (16 in r²SCAN, after its first step), so distances may be a few hundredths of an Å off its own minimum, or still the last one's. One k-point can split bonds that should be equal, by as much as 6% for a soft centre in a narrow gap, and so a splitting of that size doesn't show a real distortion. A guest's move off its site may be false too. Orbitals are Kohn–Sham ones at the supercell's one k-point, which misses the band edges, and count from that functional's own valence-band top with no correction for the cell's charge, so they aren't transition levels. The nearest atoms needn't all be bonded.", "host_band_edges_on_r²SCAN's_structure_with_the_mean_potentials_aligned": {"r²SCAN": {"valence_band_top_eV": 0.0, "conduction_band_bottom_eV": 3.63}, "HSE06": {"valence_band_top_eV": -0.72, "conduction_band_bottom_eV": 4.02}}, "host_static_permittivity_in_r²SCAN_principal_values": [20.1, 29.1, 47.3], "r²SCAN": {"moments_and_shares": "within VASP's atomic spheres", "by_charge": {"+1": {"nearest_atoms_Å": {"O": [2.05, 2.07, 2.08, 2.24, 2.36, 2.54]}, "largest_move_of_a_host_atom_Å": 0.17, "the_cell's_moment_μB": 0, "highest_filled_orbital": {"eV": -0.14, "percent_on_the_guest": 0}, "lowest_empty_orbital": {"eV": 3.7, "percent_on_the_guest": 0}}, "0": {"nearest_atoms_Å": {"O": [2.03, 2.07, 2.08, 2.24, 2.35]}, "largest_move_of_a_host_atom_Å": 0.16, "percent_of_the_trapped_carrier_on_the_guest": 0}}}, "HSE06": {"moments_and_shares": "Hirshfeld's and Voronoi's, in our DFT code", "by_charge": {"+1": {"nearest_atoms_Å": {"O": [2.06, 2.09, 2.09, 2.24, 2.35, 2.55]}, "largest_move_of_a_host_atom_Å": 0.16, "the_cell's_moment_μB": 0, "highest_filled_orbital": {"eV": -0.15, "percent_on_the_guest": 0}, "lowest_empty_orbital": {"eV": 4.84, "percent_on_the_guest": 0}}, "0": {"nearest_atoms_Å": {"O": [2.06, 2.08, 2.1, 2.25, 2.36, 2.56]}, "largest_move_of_a_host_atom_Å": 0.18, "the_cell's_moment_μB": 1, "moment_on_the_guest_μB": 0.01, "highest_filled_orbital": {"eV": 4.41, "percent_on_the_guest": 1}, "lowest_empty_orbital": {"eV": 4.82, "percent_on_the_guest": 0}}}}, "DD-RSH-CAM": {"moments_and_shares": "Hirshfeld's and Voronoi's, in our DFT code", "by_charge": {"+1": {"is_settled": false, "nearest_atoms_Å": {"O": [2.05, 2.08, 2.09, 2.23, 2.35, 2.56]}, "largest_move_of_a_host_atom_Å": 0.13, "the_cell's_moment_μB": 0, "highest_filled_orbital": {"eV": -0.16, "percent_on_the_guest": 0}, "lowest_empty_orbital": {"eV": 5.74, "percent_on_the_guest": 0}}, "0": {"is_settled": false, "nearest_atoms_Å": {"O": [2.06, 2.09, 2.1, 2.24, 2.34, 2.57]}, "largest_move_of_a_host_atom_Å": 0.16, "the_cell's_moment_μB": 1, "moment_on_the_guest_μB": 0.01, "highest_filled_orbital": {"eV": 4.62, "percent_on_the_guest": 1}, "lowest_empty_orbital": {"eV": 5.72, "percent_on_the_guest": 0}}}}}, "structure": {"host": {"relaxed_in": "r²SCAN", "relaxed_by": "our DFT code", "cell": {"a": 12.823, "b": 4.867, "c": 5.535, "beta": 103.8}, "sites": [["Ta", "8f", 0.1403, 0.2463, 0.2657], ["O", "4e", 0, 0.1033, 0.25], ["O", "8f", 0.1103, 0.4453, 0.9752], ["O", "8f", 0.2049, 0.0705, 0.6276]], "starting_structure": "a calculated one from the Open Quantum Materials Database"}, "defect_in_r²SCAN": {"supercell_vectors_Å": [[6.411, -7.301, 0.028], [-7.755, -2.434, 5.341], [-5.068, -7.301, -5.397]], "the_16_nearest_atoms_from_the_guest_by_charge_Å": {"+1": [["O", -0.37, 1.97, 0.42], ["O", 0.77, -0.93, 1.68], ["O", -1.63, -0.89, -0.93], ["O", 1.41, -1.39, -1.04], ["O", 0.24, 0.74, -2.23], ["O", 2.34, 0.97, -0.25], ["Ta", 1.43, -2.45, 0.49], ["Ta", -1.56, 0.11, -2.51], ["Ta", 1.45, 2.63, 0.49], ["O", -0.4, -3.02, 0.36], ["Ta", 2.08, 0.11, -2.25], ["O", -2.16, -1.36, 1.79], ["Ta", -2.21, -2.4, 0.26], ["Ta", 0.74, 0.13, 3.2], ["O", -1.05, 0.81, 3.02], ["Ta", -2.19, 2.55, 0.29]], "0": [["O", -0.49, 1.93, 0.41], ["O", 0.76, -0.94, 1.68], ["O", -1.64, -0.9, -0.92], ["O", 1.39, -1.42, -1.04], ["O", 0.23, 0.74, -2.22], ["O", 2.38, 0.86, -0.32], ["Ta", 1.42, -2.45, 0.49], ["Ta", -1.58, 0.11, -2.5], ["Ta", 1.44, 2.62, 0.48], ["Ta", 2.07, 0.11, -2.22], ["O", -0.41, -3.02, 0.37], ["O", -2.17, -1.37, 1.8], ["Ta", -2.22, -2.4, 0.27], ["Ta", 0.73, 0.13, 3.2], ["O", -1.06, 0.8, 3.03], ["Ta", -2.2, 2.53, 0.29]]}}}, "notes": {"on all the methods": ["Charges from +1 to −1 were calculated, in a supercell of 70 atoms whose images lie 9.7 Å apart. There, at one mean-value k-point, away from Γ, VASP relaxed 23 defect structures with PBEsol, and then, with r²SCAN, the best at each charge that the defect held. A relaxation stops, often at its first step in the second functional, once it is predicted to gain under 4 meV more in the first or 8 meV in the second (16 after its first step), and that gain is counted. One that runs out of steps may have up to 50 meV left. The size correction (after Kumagai and Oba) uses a static permittivity of 20 to 47 by axis. Of the structures in PBEsol, 4 began from random places, at a charge of +1. Where PBEsol left other forms near the best there, the lowest few were relaxed in r²SCAN too. That stage found no clearly lower state that is counted.", "Only its likeliest places and some random ones were calculated, so a lower one may have been missed.", "A guest that takes a host atom's site, and leaves that atom between the others, can count as this defect too, but the search often misses such forms. The values aren't compared with those of the two as separate defects, which may cost less.", "Every value leaves out spin–orbit coupling, which in r²SCAN narrows the host's gap by 0.03 eV (1%).", "The host was relaxed with its symmetry kept. On a coarser k-mesh that both codes took, VASP's gap with the supercell's PAW files differs from our DFT code's in HSE06 by −0.093 eV (−2.0%), and in DD-RSH-CAM by −0.162 eV (−2.9%). The conduction-band bottom is set by our DFT code's gap, so depths below it from VASP's cells would change by as much against VASP's own.", "DD-RSH-CAM's share of exact exchange comes from the electronic permittivity in r²SCAN, and wasn't made self-consistent. Fitted to the screening in the random-phase approximation on r²SCAN's bands, its inverse range is 1.43 Å⁻¹.", "The search can still miss a lower structure. In 91 settled defects of a random sample, twelve further random starting structures at each charge that they held lowered the least energy at some Fermi level by over 0.1 eV in 11, in r²SCAN's first supercell. The median of those falls was 0.4 eV (17% of the gap), and the largest 1.9 eV. Counting unstable charges too, 27 of 424 states fell by over 0.1 eV. This record's values include no such further random structures.", "To scale any error here, 0.1 eV is 2.1% of this crystal's gap in HSE06. The tests and other runs of ours that the methods' notes cite mostly used earlier builds of the programs."], "on r²SCAN": ["Aligned by the mean electrostatic potential, HSE06's valence-band top lies 0.72 eV below r²SCAN's, and its conduction-band bottom 0.39 eV above r²SCAN's, whose gap is 3.63 eV with the supercell's settings. Unless it is said below, a deep level stays put while those edges move, so its depth changes by that edge's shift.", "With r²SCAN, VASP also relaxed the states that are stable or nearly so in a larger supercell, of 168 atoms whose images lie 12.8 Å apart, and corrected them likewise. That changed their energies by −0.06 eV at +1 and −0.26 eV at 0 with the electron trapped. The results include those changes, while the structures are the first cell's. Any other charge takes the change of the nearest one that was repeated without a trapped carrier. Counting from the valence-band top, the first cell alone gave (+1/0) shallow, about 0.028 eV from the conduction-band bottom by a hydrogen-like model. A still larger cell might move (+1/0) by up to as much again, either way.", "At the level (+1/0) the electron is localised on a single Ta (one with 6 O neighbours), though it is at the point of spreading. Its energy is taken from the orbital that it fills, in the distorted cell with that orbital empty, since r²SCAN would spread it out, and moves with the conduction-band bottom from r²SCAN to HSE06. It isn't known whether the defect can turn negative, since no starting structure put a second electron into the first one's distortion.", "At a charge of +1, it has 5 O at 2.05 to 2.36 Å. At a charge of 0 the defect has the localised electron. 64% of its orbital is on one Ta, with 6% on another Ta nearby. The first Ta's 6 bonds to O, of 1.84 to 2.16 Å, lengthen by between 0.01 and 0.12 Å.", "From its element at 0 K, whatever else that would form, it costs 1.78 eV less.", "At a charge of 0 the defect can capture a hole from the valence-band top, which frees 4.53 eV. Its luminescence isn't settled, since its relaxation energy depends too much on the supercell. The atoms then move, by 1.1 amu^½ Å in mass-weighted distance. Any error in HSE06's gap passes into these energies.", "O₂ is taken as no richer than at 1000 K and 1 bar, and all else is at 0 K. With the Fermi level less than 2.56 eV above the valence-band top its energy is below zero, so it would form until it had pushed the Fermi level back.", "In such a compound of Ta, HSE06's gap may be too wide as well as too narrow, and the levels' depths err with it. The edges' error also passes into the formation energies of charged states, and of those with a shallow or localised carrier.", "The chemical potentials rest on energies at 0 K in r²SCAN, by our DFT code, of the elements, the host and any competing phases, each relaxed within its symmetry and searched for lower magnetic states in small cells. Those phases were picked from lists of known and predicted crystals by earlier calculations and learned potentials' estimates, so one may have been missed. Unmeasured cells that seem to be only the host with a little of the guest weren't counted.", "The potentials depend on a compound of which our lists have no measured structure. If it isn't really so stable, the defect would usually cost less.", "Only the nearest neighbours are listed, so longer bonds may be left out."], "on HSE06": ["Our DFT code then relaxed the perfect cell and two of the defect's structures in HSE06, on the same lattice. The perfect cell's atoms moved by up to 0.04 Å, which gained 0.10 eV, and the defect's structures were given the same moves beforehand. The valence-band top and the gap of 4.75 eV are HSE06's by our DFT code for the crystal's own cell, whose atoms were relaxed likewise, but on a k-mesh and with its symmetry kept. That widened the gap by 0.01 eV.", "A carrier is widely spread in the hybrid. Such an electron's level is less sure.", "At each structure's end our DFT code searched for a lower electronic state, with the net spin free. The atoms were held in that search, so it can miss a state that is lower only once they have moved. For the states that count it found none more than 0.03 eV lower.", "With r²SCAN, VASP also relaxed the states that are stable or nearly so in a larger supercell, of 168 atoms whose images lie 12.8 Å apart, and corrected them likewise. That changed their energies by −0.06 eV at +1 and −0.26 eV at 0. HSE06 wasn't run in that cell, and its energies at those charges are given the same changes. A still larger cell might move a level by up to as much again, either way. Any other charge takes the change of the nearest one that was repeated without a trapped carrier. Where its own electron is spread and not trapped, that state takes the change of the one without it.", "As the Fermi level rises through the gap, the defect's charge goes from +1 to 0. (+1/0) lies 4.64 eV above the valence-band top and 0.11 eV below the conduction-band bottom. No negative state was found to be stable in the gap (but no starting structure put a second electron into the first one's distortion).", "Counting from the valence-band top, the study from r²SCAN's energies, in HSE06's gap of 4.74 eV on r²SCAN's structure, has (+1/0) at 4.53 eV. That study's energy at a charge of 0 isn't plain r²SCAN's, whose self-interaction tends to spread a carrier. The trapped electron's energy is taken from its orbital, as calculated in the same structure without that carrier.", "At a charge of +1, it has 5 O at 2.06 to 2.35 Å. At a charge of 0, with one unpaired electron, it has 5 O at 2.06 to 2.36 Å.", "The defect's own relaxation in HSE06 gained 0.01 eV at +1 and 0.27 eV at 0. At a charge of 0 a carrier has a wide orbital, which in so small a cell gains up to 0.16 eV too much by exchange with itself, so it may be bound that much less.", "In such a compound of Ta, HSE06's gap may be too wide as well as too narrow, and the levels' depths err with it.", "Only the nearest neighbours are listed, so longer bonds may be left out."], "on DD-RSH-CAM": ["Our DFT code then relaxed the perfect cell and two of the defect's structures in DD-RSH-CAM, on the same lattice. The perfect cell's atoms moved by up to 0.07 Å, which gained 0.39 eV, and the defect's structures were given the same moves beforehand. The valence-band top and the gap of 5.64 eV are DD-RSH-CAM's by our DFT code for the crystal's own cell, whose atoms were relaxed likewise, but on a k-mesh and with its symmetry kept. That widened the gap by 0.02 eV. DD-RSH-CAM's share of exact exchange falls from 100% at short range to 19% at long range, which is the inverse of the crystal's electronic permittivity, and is half way between at 0.3 Å. Where a band edge is made of d levels whose shell isn't full, DD-RSH-CAM's gap can be far too wide: by 1 to 3 eV in the monoxides from MnO to NiO (Liu et al., 2020, J. Phys.: Condens. Matter 32, 015502). In our tests it is 0.7 eV too wide in TiO₂, whose shell is empty, and in LiCoO₂, whose cobalt has no moment, it is 6.5 eV where HSE06 gives 4.2.", "At each structure's end our DFT code searched for a lower electronic state, with the net spin free. The atoms were held in that search, so it can miss a state that is lower only once they have moved. For the states that count it found none more than 0.03 eV lower.", "With r²SCAN, VASP also relaxed the states that are stable or nearly so in a larger supercell, of 168 atoms whose images lie 12.8 Å apart, and corrected them likewise. That changed their energies by −0.06 eV at +1 and −0.26 eV at 0. DD-RSH-CAM wasn't run in that cell, and its energies at those charges are given the same changes. A still larger cell might move a level by up to as much again, either way. Any other charge takes the change of the nearest one that was repeated without a trapped carrier. Where its own electron is spread and not trapped, that state takes the change of the one without it.", "Its levels in DD-RSH-CAM aren't settled, since at a charge of 0 a carrier has a wide orbital, which in so small a cell gains up to 0.4 eV too much by exchange with itself.", "Counting from the valence-band top, the study from r²SCAN's energies, in HSE06's gap of 4.7 eV, has (+1/0) at 4.53 eV. That puts (+1/0) 0.21 eV below HSE06's conduction-band bottom. That study's energy at a charge of 0 isn't plain r²SCAN's, whose self-interaction tends to spread a carrier. The trapped electron's energy is taken from its orbital, as calculated in the same structure without that carrier.", "These further numbers aren't settled. By DD-RSH-CAM's own states, at +1 and 0, (+1/0) lies 0.35 eV below the conduction-band bottom. The energy of so spread an electron depends on the cell. At its one k-point, the perfect crystal's lowest empty level lies 0.14 eV above the conduction-band bottom, and the electron gains up to 0.37 eV by exchange with itself."]}, "run_times": ["HSE06 single point, with a search for lower states, in our DFT code (70 atoms): 459 s on 8 vCPUs (AMD EPYC).", "HSE06 relaxation, with a search for lower states, in our DFT code, 3 runs (70 to 71 atoms): 289 to 6,487 s each on 8 vCPUs (AMD EPYC, Intel Xeon).", "HSE06 band edges of the host in our DFT code (14 atoms): 24 s on 16 vCPUs (AMD EPYC).", "HSE06 relaxation of the host's own cell in our DFT code (14 atoms): 191 s on 8 vCPUs (Intel Xeon).", "HSE06 band edges of the host in our DFT code (14 atoms): 157 s on 8 vCPUs (Intel Xeon).", "DD-RSH-CAM single point, with a search for lower states, in our DFT code (70 atoms): 682 s on 8 vCPUs (AMD EPYC).", "DD-RSH-CAM relaxation, with a search for lower states, in our DFT code, 3 runs (70 to 71 atoms): 520 to 4,951 s each on 8 vCPUs (AMD EPYC, Intel Xeon).", "DD-RSH-CAM band edges of the host in our DFT code (14 atoms): 86 s on 16 vCPUs (AMD EPYC).", "DD-RSH-CAM relaxation of the host's own cell in our DFT code (14 atoms): 487 s on 8 vCPUs (Intel Xeon).", "DD-RSH-CAM band edges of the host in our DFT code (14 atoms): 159 s on 8 vCPUs (AMD EPYC).", "HSE06 single point of a reference in our DFT code (1 atoms): 18 s on 8 vCPUs (AMD EPYC).", "r²SCAN single point, with a search for lower states, in our DFT code, 3 runs (70 to 71 atoms): 61 to 103 s each on 8 vCPUs (AMD EPYC, Intel Xeon).", "r²SCAN single point of a reference in our DFT code (1 atoms): 4 s on 8 vCPUs (AMD EPYC)."]}